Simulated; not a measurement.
{"formula": "PtIrO4", "space_group": "P2/m", "property": "electric field gradients and quadrupole couplings", "method": {"name": "r²SCAN", "program": "dft", "known_error": "These runs use the DFT code's usual PAW data, as the ground state did."}, "notes": ["The gradients are for atoms at rest. Vzz is the tensor's principal value of largest size. A coupling is the size of eQVzz/h, for the isotope's tabulated quadrupole moment Q (Stone, IAEA, INDC(NDS)-0833, 2021). A site's number counts its element's sites in the structure's order.", "Spin–orbit coupling is left out, which can move the gradients at and beside Pt and Ir. In our tests it moved some heavy elements' by next to nothing, and Bi's in Bi₂Se₃ by over half.", "The gradients are those of the magnetic state, whose order, uneven filling of the orbitals or slight distortion can give a site a gradient or an asymmetry that the structure's symmetry forbids. Where it makes a site's atoms differ, the largest is given. An NQR line leaves out the hyperfine field of that order, which would split it.", "The gradient at Ir depends on how its open d shell is filled, which spin–orbit coupling, left out here, can change. In our tests on four salts of Fe with nearly degenerate d orbitals, the splittings were mostly 1.6 to 3 times too large.", "The remaining notes are on the crystal's structure and ground state.", "Without a U, r²SCAN can turn an insulating oxide or halide with moments into a metal.", "The magnetic orders were compared without spin–orbit coupling, which is strong on Ir, and can change which is lowest.", "r²SCAN can give a metal moments that are too large, or that the real one lacks, and can choose the wrong order."], "caution": "Some of these results are doubtful; see the notes after them.", "values": {"sites": {"Pt": {"Vzz_1e21_V_per_m2": null}, "Ir": {"Vzz_1e21_V_per_m2": 13.1, "asymmetry": 0.98, "isotope": "191Ir", "quadrupole_coupling_size_MHz": 258, "highest_NQR_line_MHz": 148}, "O1": {"Vzz_1e21_V_per_m2": -13.1, "asymmetry": 0.34, "isotope": "17O", "quadrupole_coupling_size_MHz": 8.1, "highest_NQR_line_MHz": 2.38}, "O2": {"Vzz_1e21_V_per_m2": -15.5, "asymmetry": 0.07, "isotope": "17O", "quadrupole_coupling_size_MHz": 9.57, "highest_NQR_line_MHz": 2.87}}}, "structure": {"cell": {"a": 4.439, "b": 3.166, "c": 4.579, "beta": 90.16}, "sites": [["Pt", "1a", 0, 0, 0], ["Ir", "1h", 0.5, 0.5, 0.5], ["O", "2m", 0.2865, 0, 0.6658], ["O", "2n", 0.2254, 0.5, 0.1645]], "relaxed_in": "r²SCAN", "starting_structure": "a calculated one from the Open Quantum Materials Database"}, "ground_state": {"method": "r²SCAN", "program": "dft", "energy_above_hull_meV_per_atom": 24, "magnetic_order": "antiferromagnetic"}, "notes_on_the_results": {"notes": ["In 10²¹ V/m², Vzz comes out as −11.2 (asymmetry 0.94) at Pt. That isn't given as a value, since it's what is left of large parts that cancel, on which our codes have disagreed.", "By Löwdin's projections in the DFT code, Ir's d orbitals hold 6.99 electrons, and dxy + dx²−y² − (dxz + dyz)/2 − dz² is −0.13, with z along the axis of Vzz. These counts move charge from anions to cations, so they compare only between sites with like neighbours, and to about 0.03 electron. A positive imbalance makes Vzz more positive, but uneven p orbitals, which aren't counted, often outweigh it.", "The gradient at Ir is less sure than the known error says.", "At O1 and O2, a coarser mesh of k-points may change the gradient by up to a quarter, or by 0.04 × 10²¹ V/m² where it is small.", "Where the asymmetry is near 1, Vzz's sign and axis say little.", "The remaining notes are on the crystal's structure and ground state.", "Spin–orbit coupling takes the ground state's density of states at the Fermi level from 0.25 to 0.17 per eV per atom."]}, "run_times": {"this_property": ["r²SCAN single point with electric field gradients (12 atoms, 1,400 k-points, spin-polarised): 60 s on 16 vCPUs (Intel Xeon).", "r²SCAN single point with electric field gradients on a coarser k-mesh as a check (12 atoms, 702 k-points, spin-polarised): 45 s on 16 vCPUs (Intel Xeon).", "r²SCAN single point (12 atoms, 702 k-points, spin-polarised): 29 s on 16 vCPUs (AMD EPYC).", "Together these used 36 vCPU-minutes."]}}